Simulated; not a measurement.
{"formula": "GaV4S8", "space_group": "F-43m", "property": "the elastic constants, and the bulk, shear and Young's moduli", "method": {"name": "small strains, starting from the crystal as relaxed in r²SCAN", "program": "VASP 6.6.1", "run_in": "r²SCAN", "as_run": ["VASP strained the relaxed crystal, in r²SCAN."], "in_general": "The cell is strained slightly along each independent direction, its atoms are relaxed, and the elastic constants are read from the stresses, in the ground state's own method and magnetic order. The moduli are Hill's means for a dense polycrystal at 0 K. They say how a perfect crystal gives at first, and nothing of when it yields or breaks. Our DFT code, VASP or ABINIT gives the forces and stresses, and our own scripts fit the constants to them. Outside our DFT code they also relax the atoms, and they correct VASP's stress for its cutoff.", "caveats": ["The ground state's runs didn't search the filling of the open d or f shell, so a state of lower energy, perhaps with a gap, may have been missed."]}, "notes": ["VASP strained the relaxed crystal, in r²SCAN."], "values": {"bulk_modulus_in_GPa": 82, "shear_modulus_in_GPa": 50, "Young's_modulus_in_GPa": 125}, "structure": {"cell": {"a": 9.705}, "sites": [["Ga", "4a", 0, 0, 0], ["V", "16e", 0.3935, 0.3935, 0.3935], ["S", "16e", 0.1356, 0.1356, 0.1356], ["S", "16e", 0.6281, 0.6281, 0.6281]], "relaxed_in": "r²SCAN", "starting_structure": "a measured one from the Crystallography Open Database"}, "notes_on_the_results": {"notes": ["Elastic constants in GPa (atoms relaxed under strains of about 2%): C₁₁ = 138, C₁₂ = 53.9, C₄₄ = 57.0.", "A polycrystal, by Hill's mean: bulk modulus 81.8 GPa, shear modulus 50.4 GPa, Young's modulus 125 GPa, Poisson's ratio 0.24."]}, "run_times": {"this_calculation": ["The learned potential PET-OMat, finite-difference Hessian to precondition DFT's relaxation, 3 runs (13 atoms): 11 to 13 s each on 4 vCPUs (AMD EPYC), summing to 35 s.", "VASP, r²SCAN relaxation in a fixed cell for the elastic constants, 2 runs (13 atoms, 9×9×9 k-mesh, spin-polarised, 6 steps): 62 to 80 min each on 32 vCPUs.", "VASP, r²SCAN relaxation in a fixed cell for the elastic constants (13 atoms, 9×9×9 k-mesh, spin-polarised, 4 steps): 21 min on 16 vCPUs (AMD EPYC).", "Together these used 81 vCPU-hours."]}}